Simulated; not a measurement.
{"formula": "BaPdAg2In", "space_group": "Imm2", "property": "Bader charges", "method": {"name": "r²SCAN, with Bader's analysis of the density", "program": "our DFT code", "known_error": "In our tests on over 100 crystals, our DFT code's and VASP's mean charges of an element differed by 0.01 e in the median, and by about 0.3 e at most, in perchlorates, where our DFT code's match a calculation with all the electrons."}, "notes": ["Sites are numbered by element in the order of the structure's list, and are given only where an element's atoms differ by 0.05 e or more.", "A Bader charge is not an oxidation state: in a salt it's usually smaller, and in an alloy it also counts how the atoms share the space.", "Our own script averages the atoms' charges, and gives any maximum of the density on a bond between two like atoms of a non-metal or metalloid to those atoms.", "Electrons between the atoms, as in an electride, count as an atom's unless the density has a maximum there."], "structure": {"cell": {"a": 4.416, "b": 4.621, "c": 12.073}, "sites": [["Ba", "2a", 0, 0, 0], ["Pd", "2a", 0, 0, 0.3897], ["Ag", "2a", 0, 0, 0.6163], ["Ag", "2b", 0, 0.5, 0.2602], ["In", "2b", 0, 0.5, 0.7585]], "relaxed_in": "r²SCAN", "starting_structure": "a calculated one from the Alexandria database"}, "values": {"mean_charges_e": {"Ba": 1.28, "Pd": -0.79, "Ag": -0.37, "In": 0.25}, "charges_of_unlike_sites_e": {"Ag1": -0.51, "Ag2": -0.23}, "mean_basin_volumes_Å3": {"Ba": 27.1, "Pd": 24.7, "Ag": 23.9, "In": 23.6}}, "ground_state": {"method": "r²SCAN", "program": "our DFT code", "energy_above_hull_meV_per_atom": 81, "magnetic_order": "none"}, "run_times": {"this_property": ["Our DFT code, r²SCAN single point with Bader charges (5 atoms, 720 k-points): 41 s on 4 vCPUs (Intel Xeon)."]}}